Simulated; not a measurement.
{"formula": "ZnFeGeO4", "space_group": "P4_122", "property": "band gap", "method": {"name": "HSE06, without phonons or spin–orbit coupling", "program": "dft", "known_error": "In our tests on 44 magnetic insulators of 3d metals, HSE06 missed the measured gap, mostly an edge of absorption, by 0.7 eV on average, and was usually too wide."}, "notes": ["The remaining notes are on the crystal's structure and ground state.", "r²SCAN+U can choose the wrong magnetic order, or give one to a crystal that really has none."], "structure": {"cell": {"a": 6.015, "c": 8.236}, "sites": [["Zn", "4a", 0, 0.2494, 0], ["Fe", "4c", 0.2408, 0.2408, 0.375], ["Ge", "4b", 0.5, 0.2548, 0], ["O", "8d", 0.0408, 0.2731, 0.7471], ["O", "8d", 0.2725, 0.4812, 0.9813]], "relaxed_in": "r²SCAN+U (U = 2.5 eV on Fe)", "starting_structure": "a calculated one from the Open Quantum Materials Database"}, "values": {"band_gap_eV": 2.04, "gap_type": "indirect", "valence_top_at": "M", "conduction_bottom_at": "Γ", "least_direct_gap_eV": 2.18, "least_direct_gap_at": "Γ", "sizes_of_the_largest_moments_within_atomic_spheres_μB": {"Fe": 3.34}}, "ground_state": {"method": "r²SCAN+U", "program": "dft", "energy_above_hull_meV_per_atom": 28, "band_gap_eV": 1.43, "magnetic_order": "antiferromagnetic"}, "run_times": {"this_property": ["HSE06 single point (28 atoms, 32 k-points, spin-polarised): 4.5 min on 16 vCPUs (Intel Xeon)."]}}